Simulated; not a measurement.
{"series": "A film of a tetragonal (P4mm) perovskite-type crystal (001), 17 cation planes thick, ending in AO, at the polar bulk's lattice, between Al(001) electrodes", "what_changes": "the film", "about": "These values are gathered from the members' own records, and the series may have further members that aren't given here. A pair of members is compared in the methods that have both. The methods disagree on it if two put it in opposite orders, each by more than any stated margin, and it's otherwise too close to tell if one is within that margin. Signs are counted likewise. A percentage is null where the mean size is within the margin. Agreement between methods doesn't show that they're right.", "quantities": [{"quantity": "the upward polarisation in the film's middle, as a share of the bulk's at the same strain, after relaxing from the upward state", "methods_and_checks": ["Each is a shorted, periodic stack at 0 K, relaxed in r²SCAN+rVV10 in VASP from one domain, with interfaces that the learned potential PET-MAD proposed. The other methods are single points on that structure. The electrodes are strained onto the film, by amounts and in cells that can differ between members. An alloy is one ordered arrangement. A stack with an electrode of pure Fe, Co or Ni has collinear spin, and any other has no spin, even if it's magnetic. The barriers' changes on switching also miss our mark. Eight are a mean of 0.7 eV (130%) from measured ones, which is worse than guessing no change. SrRuO₃'s screening length on BaTiO₃ is 2.1 and 3.4 times two measured ones. An electrode twice as thick moved two stacks' changes by 0.05 eV (14 and 10%). Faces of nearly the same energy can have very different barriers, and the search can miss a lower one. Between HfO₂, Hf₀.₅Zr₀.₅O₂ and ZrO₂ on one electrode, beyond the usual shift between those films, 30% of the barriers differed by over 0.25 eV (14% of their mean), and the worst by 2.5 eV, which can reverse the change on switching. So such a difference may come from the face that was found, and not from the film or electrode."], "members": [{"member": "BaTiO₃", "note": "Its cell has 16 Å², with an electrode strained by up to 0%. Polarised upwards: Its polar displacements reverse part of the way across, and point inwards on both sides, so its polarisation and field are only means over two opposed domains. It has doubts on a distorted electrode and a rough line-up. ", "r²SCAN+rVV10": 0.03}, {"member": "KNbO₃", "note": "Its cell has 16 Å², with an electrode strained by up to 0%. It has doubts on a distorted electrode and the k-mesh. ", "r²SCAN+rVV10": 0.46}, {"member": "PbTiO₃", "note": "Its cell has 15 Å², with an electrode strained by up to 3%. It has doubts on the k-mesh and carriers that may spill into the film in r²SCAN+rVV10.", "r²SCAN+rVV10": 0.96}, {"member": "PbZr₀.₅Ti₀.₅O₃", "note": "Its cell has 32 Å², with an electrode strained by up to 0%. Symmetry holds its faces, which may be at a saddle point. It has doubts on a distorted electrode and a band edge that may pin a lower method.", "r²SCAN+rVV10": 0.94}]}, {"quantity": "the electron barrier at the top electrode, with the polarisation pointing towards it, with HSE06's band edges, in eV", "methods_and_checks": ["Each is a shorted, periodic stack at 0 K, relaxed in r²SCAN+rVV10 in VASP from one domain, with interfaces that the learned potential PET-MAD proposed. The other methods are single points on that structure. The electrodes are strained onto the film, by amounts and in cells that can differ between members. An alloy is one ordered arrangement. A stack with an electrode of pure Fe, Co or Ni has collinear spin, and any other has no spin, even if it's magnetic. A barrier is the distance from the Fermi level to the film's band edge, extrapolated to its outermost cations along the straight line of the electrostatic potential at its middle's atoms, whose slope is the field. In a polar (001) fluorite that line is fitted with a tail from each face, which falls to 31% a plane, so its field is the one that the middle would have without the faces' distortions. The values with HSE06's edges are r²SCAN+rVV10's, moved by HSE06's shift of the edge in the film's bulk, so for one bulk their changes are r²SCAN+rVV10's own. These ideal interfaces miss our marks against measured ones, which are rough, oxidised and full of defects. Our 52 barriers with HSE06's edges are a mean of 0.6 eV (28%) off, counting three that we couldn't calculate as wholly wrong, and their changes between electrodes 0.47 eV (94%), with 71% of signs right. In GaN the Fermi level always came out too near the valence band, by up to 1.2 eV. In our own tests, HSE06 in the whole stack differed from its edges alone by a mean of 0.15 eV, and by up to 0.7 (25%). An electrode twice as thick moved two stacks' barriers by up to 0.07 eV (3%), and Quantum ESPRESSO matched VASP's PBEsol barriers to a mean of 0.01 eV (under 1%). Faces of nearly the same energy can have very different barriers, and the search can miss a lower one. Between HfO₂, Hf₀.₅Zr₀.₅O₂ and ZrO₂ on one electrode, beyond the usual shift between those films, 30% of the barriers differed by over 0.25 eV (14% of their mean), and the worst by 2.5 eV, which can reverse the change on switching. So such a difference may come from the face that was found, and not from the film or electrode."]}, {"quantity": "the electron barrier at the top electrode, with the polarisation pointing towards it, in eV", "methods_and_checks": ["Each is a shorted, periodic stack at 0 K, relaxed in r²SCAN+rVV10 in VASP from one domain, with interfaces that the learned potential PET-MAD proposed. The other methods are single points on that structure. The electrodes are strained onto the film, by amounts and in cells that can differ between members. An alloy is one ordered arrangement. A stack with an electrode of pure Fe, Co or Ni has collinear spin, and any other has no spin, even if it's magnetic. A barrier is the distance from the Fermi level to the film's band edge, extrapolated to its outermost cations along the straight line of the electrostatic potential at its middle's atoms, whose slope is the field. In a polar (001) fluorite that line is fitted with a tail from each face, which falls to 31% a plane, so its field is the one that the middle would have without the faces' distortions. These ideal interfaces miss our marks against measured ones, which are rough, oxidised and full of defects. Our 52 barriers with HSE06's edges are a mean of 0.6 eV (28%) off, counting three that we couldn't calculate as wholly wrong, and their changes between electrodes 0.47 eV (94%), with 71% of signs right. In GaN the Fermi level always came out too near the valence band, by up to 1.2 eV. In our own tests, HSE06 in the whole stack differed from its edges alone by a mean of 0.15 eV, and by up to 0.7 (25%). An electrode twice as thick moved two stacks' barriers by up to 0.07 eV (3%), and Quantum ESPRESSO matched VASP's PBEsol barriers to a mean of 0.01 eV (under 1%). Faces of nearly the same energy can have very different barriers, and the search can miss a lower one. Between HfO₂, Hf₀.₅Zr₀.₅O₂ and ZrO₂ on one electrode, beyond the usual shift between those films, 30% of the barriers differed by over 0.25 eV (14% of their mean), and the worst by 2.5 eV, which can reverse the change on switching. So such a difference may come from the face that was found, and not from the film or electrode."]}, {"quantity": "the electron barrier at the top electrode, with the polarisation pointing away from it, with HSE06's band edges, in eV", "methods_and_checks": ["Each is a shorted, periodic stack at 0 K, relaxed in r²SCAN+rVV10 in VASP from one domain, with interfaces that the learned potential PET-MAD proposed. The other methods are single points on that structure. The electrodes are strained onto the film, by amounts and in cells that can differ between members. An alloy is one ordered arrangement. A stack with an electrode of pure Fe, Co or Ni has collinear spin, and any other has no spin, even if it's magnetic. A barrier is the distance from the Fermi level to the film's band edge, extrapolated to its outermost cations along the straight line of the electrostatic potential at its middle's atoms, whose slope is the field. In a polar (001) fluorite that line is fitted with a tail from each face, which falls to 31% a plane, so its field is the one that the middle would have without the faces' distortions. The values with HSE06's edges are r²SCAN+rVV10's, moved by HSE06's shift of the edge in the film's bulk, so for one bulk their changes are r²SCAN+rVV10's own. These ideal interfaces miss our marks against measured ones, which are rough, oxidised and full of defects. Our 52 barriers with HSE06's edges are a mean of 0.6 eV (28%) off, counting three that we couldn't calculate as wholly wrong, and their changes between electrodes 0.47 eV (94%), with 71% of signs right. In GaN the Fermi level always came out too near the valence band, by up to 1.2 eV. In our own tests, HSE06 in the whole stack differed from its edges alone by a mean of 0.15 eV, and by up to 0.7 (25%). An electrode twice as thick moved two stacks' barriers by up to 0.07 eV (3%), and Quantum ESPRESSO matched VASP's PBEsol barriers to a mean of 0.01 eV (under 1%). Faces of nearly the same energy can have very different barriers, and the search can miss a lower one. Between HfO₂, Hf₀.₅Zr₀.₅O₂ and ZrO₂ on one electrode, beyond the usual shift between those films, 30% of the barriers differed by over 0.25 eV (14% of their mean), and the worst by 2.5 eV, which can reverse the change on switching. So such a difference may come from the face that was found, and not from the film or electrode."]}, {"quantity": "the electron barrier at the top electrode, with the polarisation pointing away from it, in eV", "methods_and_checks": ["Each is a shorted, periodic stack at 0 K, relaxed in r²SCAN+rVV10 in VASP from one domain, with interfaces that the learned potential PET-MAD proposed. The other methods are single points on that structure. The electrodes are strained onto the film, by amounts and in cells that can differ between members. An alloy is one ordered arrangement. A stack with an electrode of pure Fe, Co or Ni has collinear spin, and any other has no spin, even if it's magnetic. A barrier is the distance from the Fermi level to the film's band edge, extrapolated to its outermost cations along the straight line of the electrostatic potential at its middle's atoms, whose slope is the field. In a polar (001) fluorite that line is fitted with a tail from each face, which falls to 31% a plane, so its field is the one that the middle would have without the faces' distortions. These ideal interfaces miss our marks against measured ones, which are rough, oxidised and full of defects. Our 52 barriers with HSE06's edges are a mean of 0.6 eV (28%) off, counting three that we couldn't calculate as wholly wrong, and their changes between electrodes 0.47 eV (94%), with 71% of signs right. In GaN the Fermi level always came out too near the valence band, by up to 1.2 eV. In our own tests, HSE06 in the whole stack differed from its edges alone by a mean of 0.15 eV, and by up to 0.7 (25%). An electrode twice as thick moved two stacks' barriers by up to 0.07 eV (3%), and Quantum ESPRESSO matched VASP's PBEsol barriers to a mean of 0.01 eV (under 1%). Faces of nearly the same energy can have very different barriers, and the search can miss a lower one. Between HfO₂, Hf₀.₅Zr₀.₅O₂ and ZrO₂ on one electrode, beyond the usual shift between those films, 30% of the barriers differed by over 0.25 eV (14% of their mean), and the worst by 2.5 eV, which can reverse the change on switching. So such a difference may come from the face that was found, and not from the film or electrode."]}, {"quantity": "the top electrode's electron barrier with the polarisation pointing away from it, less that with it pointing towards it, in eV", "methods_and_checks": ["Each is a shorted, periodic stack at 0 K, relaxed in r²SCAN+rVV10 in VASP from one domain, with interfaces that the learned potential PET-MAD proposed. The other methods are single points on that structure. The electrodes are strained onto the film, by amounts and in cells that can differ between members. An alloy is one ordered arrangement. A stack with an electrode of pure Fe, Co or Ni has collinear spin, and any other has no spin, even if it's magnetic. A barrier is the distance from the Fermi level to the film's band edge, extrapolated to its outermost cations along the straight line of the electrostatic potential at its middle's atoms, whose slope is the field. In a polar (001) fluorite that line is fitted with a tail from each face, which falls to 31% a plane, so its field is the one that the middle would have without the faces' distortions. A cubic electrode on a perovskite starts from one registry in both polarities, and otherwise each polarity has its own lowest interfaces. A change in their bonding can outweigh the imperfect screening, and reverse the sign. The barriers' changes on switching also miss our mark. Eight are a mean of 0.7 eV (130%) from measured ones, which is worse than guessing no change. SrRuO₃'s screening length on BaTiO₃ is 2.1 and 3.4 times two measured ones. An electrode twice as thick moved two stacks' changes by 0.05 eV (14 and 10%). Faces of nearly the same energy can have very different barriers, and the search can miss a lower one. Between HfO₂, Hf₀.₅Zr₀.₅O₂ and ZrO₂ on one electrode, beyond the usual shift between those films, 30% of the barriers differed by over 0.25 eV (14% of their mean), and the worst by 2.5 eV, which can reverse the change on switching. So such a difference may come from the face that was found, and not from the film or electrode."]}, {"quantity": "the top electrode's effective screening length, in Å", "methods_and_checks": ["Each is a shorted, periodic stack at 0 K, relaxed in r²SCAN+rVV10 in VASP from one domain, with interfaces that the learned potential PET-MAD proposed. The other methods are single points on that structure. The electrodes are strained onto the film, by amounts and in cells that can differ between members. An alloy is one ordered arrangement. A stack with an electrode of pure Fe, Co or Ni has collinear spin, and any other has no spin, even if it's magnetic. A barrier is the distance from the Fermi level to the film's band edge, extrapolated to its outermost cations along the straight line of the electrostatic potential at its middle's atoms, whose slope is the field. In a polar (001) fluorite that line is fitted with a tail from each face, which falls to 31% a plane, so its field is the one that the middle would have without the faces' distortions. The effective screening length is ε₀ times the barrier's change on switching, over the displacement field's. A cubic electrode on a perovskite starts from one registry in both polarities, and otherwise each polarity has its own lowest interfaces. A change in their bonding can outweigh the imperfect screening, and reverse the sign. The barriers' changes on switching also miss our mark. Eight are a mean of 0.7 eV (130%) from measured ones, which is worse than guessing no change. SrRuO₃'s screening length on BaTiO₃ is 2.1 and 3.4 times two measured ones. An electrode twice as thick moved two stacks' changes by 0.05 eV (14 and 10%). Faces of nearly the same energy can have very different barriers, and the search can miss a lower one. Between HfO₂, Hf₀.₅Zr₀.₅O₂ and ZrO₂ on one electrode, beyond the usual shift between those films, 30% of the barriers differed by over 0.25 eV (14% of their mean), and the worst by 2.5 eV, which can reverse the change on switching. So such a difference may come from the face that was found, and not from the film or electrode."]}, {"quantity": "the field along the polarisation, in MV/cm", "methods_and_checks": ["Each is a shorted, periodic stack at 0 K, relaxed in r²SCAN+rVV10 in VASP from one domain, with interfaces that the learned potential PET-MAD proposed. The other methods are single points on that structure. The electrodes are strained onto the film, by amounts and in cells that can differ between members. An alloy is one ordered arrangement. A stack with an electrode of pure Fe, Co or Ni has collinear spin, and any other has no spin, even if it's magnetic. A barrier is the distance from the Fermi level to the film's band edge, extrapolated to its outermost cations along the straight line of the electrostatic potential at its middle's atoms, whose slope is the field. In a polar (001) fluorite that line is fitted with a tail from each face, which falls to 31% a plane, so its field is the one that the middle would have without the faces' distortions. A cubic electrode on a perovskite starts from one registry in both polarities, and otherwise each polarity has its own lowest interfaces. A change in their bonding can outweigh the imperfect screening, and reverse the sign. The barriers' changes on switching also miss our mark. Eight are a mean of 0.7 eV (130%) from measured ones, which is worse than guessing no change. SrRuO₃'s screening length on BaTiO₃ is 2.1 and 3.4 times two measured ones. An electrode twice as thick moved two stacks' changes by 0.05 eV (14 and 10%). Faces of nearly the same energy can have very different barriers, and the search can miss a lower one. Between HfO₂, Hf₀.₅Zr₀.₅O₂ and ZrO₂ on one electrode, beyond the usual shift between those films, 30% of the barriers differed by over 0.25 eV (14% of their mean), and the worst by 2.5 eV, which can reverse the change on switching. So such a difference may come from the face that was found, and not from the film or electrode."]}]}